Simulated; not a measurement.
{"formula": "Ni3TeO6", "space_group": "P2_1/c", "property": "refractive index and optical absorption", "method": {"name": "r²SCAN+U by independent particles, moved to HSE06's gap, without excitons, local fields, phonons or spin–orbit coupling", "program": "dft", "known_error": "We have no test on magnets, and in our tests on 54 other crystals with direct gaps over 1.2 eV, it missed the refractive index measured below the gap by 3% on average."}, "notes": ["In a magnet one shift for all transitions is crude, and those within an ion's own shell, which colour many such crystals, are missing. If p, d or f levels of Te form a band edge, spin–orbit coupling mixes them, which can brighten a weak or forbidden transition, though not one that parity forbids, and can shrink the spread between polarisations.", "The onsets share the error of HSE06's gap. In our tests on 44 magnetic insulators of 3d metals, HSE06 missed the measured gap, mostly an edge of absorption, by 0.7 eV on average, and was usually too wide.", "The remaining notes are on the crystal's structure and ground state.", "In our tests on oxides of divalent Mn or Ni, the gap in r²SCAN with a U was mostly too narrow, by up to 1.8 eV.", "r²SCAN+U can choose the wrong magnetic order, or give one to a crystal that really has none."], "structure": {"cell": {"a": 5.152, "b": 5.235, "c": 9.172, "beta": 123.27}, "sites": [["Ni", "2a", 0, 0, 0], ["Ni", "4e", 0.2041, 0.0472, 0.7068], ["Te", "2d", 0.5, 0, 0.5], ["O", "4e", 0.1437, 0.1783, 0.4648], ["O", "4e", 0.2203, 0.7082, 0.3969], ["O", "4e", 0.4068, 0.0984, 0.2734]], "relaxed_in": "r²SCAN+U (U = 2.4 eV on Ni)", "starting_structure": "a calculated one from the Open Quantum Materials Database"}, "values": {"refractive_index_at_long_wavelengths": 2.06, "electronic_permittivity": 4.26, "refractive_index_at_589_nm": 2.12, "refractive_index_at_589_nm_by_polarisation": {"along b": 2.1, "nearly perpendicular to the ab plane": 2.11, "at 8° from a": 2.13}, "birefringence_at_long_wavelengths": 0.028, "birefringence_at_589_nm": 0.03, "abbe_number": 28, "onset_of_direct_absorption_at_1_per_μm_eV": 4.25, "onset_above_band_gap_eV": 0.77, "onset_of_direct_absorption_at_10_per_μm_eV": 4.7, "direct_absorption_at_589_nm_per_μm": 0, "efficiency_of_an_ideal_solar_cell_0.5_μm_thick_by_direct_absorption_percent": 0.0}, "ground_state": {"method": "r²SCAN+U", "program": "dft", "energy_above_hull_meV_per_atom": 66, "magnetic_order": "antiferromagnetic"}, "notes_on_the_results": {"notes": ["Every transition is moved up by 1.02 eV, which makes the least direct gap 3.48 eV, as in HSE06. That is also its band gap.", "The transition across r²SCAN+U's least direct gap is forbidden or nearly so: its Kane energy 2|p|²/m is under 0.01 eV. The first transition at that point whose mean Kane energy is 1 eV or more lies 0.76 eV higher.", "Direct absorption that is under 1 per μm, but can still matter in a thick piece, begins at the least direct gap of 3.48 eV.", "Some polarisation reaches 1 per μm at 4.22 eV, and at 4.34 eV all of them do, a spread of 0.11 eV. The first polarisation lies at 16° from c and the last at 12° from a, 84° apart.", "Up to 10 eV, the mean ε₂, smoothed by 0.1 eV, has a peak of 4.1 at 5.6 eV.", "The remaining notes are on the crystal's structure and ground state.", "The crystal lies 66 meV per atom above another structure of this formula, a measured one (COD 2211031) in space group R3."]}, "run_times": {"this_property": ["HSE06 single point (40 atoms, 16 k-points, spin-polarised): 1.8 min on 16 vCPUs (AMD EPYC).", "r²SCAN+U single point with independent-particle optics (40 atoms, 96 k-points, 371 bands, k·p interpolation between the k-points, spin-polarised): 4.7 min on 16 vCPUs (AMD EPYC).", "r²SCAN+U single point with independent-particle optics (40 atoms, 96 k-points, 1 k-point for the optics, 113 empty bands, spin-polarised): 2.4 min on 16 vCPUs (AMD EPYC).", "Together these used 2.3 vCPU-hours."]}}